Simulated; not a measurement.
{"formula": "Sc3GaS6", "space_group": "Cmc2_1", "property": "orbital make-up of the electronic states", "method": {"name": "r²SCAN, with Löwdin's projections of the states", "program": "our DFT code", "known_error": "In our tests on 61 crystals, our DFT code and VASP agreed within 0.05 eV on a centre and 1 point on a share nine times in ten, but another choice of orbitals often changes a share by 10 to 60% of itself, and typically moves a centre by 0.1 eV, or by 0.3 for an early metal's d and 0.7 for a metal's p."}, "notes": ["Our DFT code projects the states on free atoms' orbitals, made orthogonal by Löwdin's method, and our own script averages over energy, so counts and shares are approximate.", "A shell's centre is the mean energy of the middle 80% of its filled states, over all its element's atoms, and its marks are the means around their 10% and 90% points. Its count includes its share of the bonds, so a formally empty shell has one too.", "Energies are from the valence-band top, and states are counted down to −17 eV. A shell may have gaps between its marks, so its centre is a mean and needn't be a level. Weight in a distant band can pull a mark far out, and the centre too.", "The shares of the highest filled and the lowest empty state are means over any states that are degenerate with them. Those within 0.3 eV can differ, since a flatter band nearby can outweigh that state.", "The rest of the states lies in shells that aren't named, such as most elements' outer s, or in no orbital, as between the atoms. Most metals' empty p shells aren't projected on, so their neighbours' counts and shares take in part of that weight.", "The d shell of Sc is wide enough to take in part of the neighbours' states, so its weight in the filled states can be too high.", "The remaining notes are on the crystal's structure and ground state.", "The gap in r²SCAN is typically 20 to 30% too narrow, by our tests."], "structure": {"cell": {"a": 10.172, "b": 12.707, "c": 6.168}, "sites": [["Sc", "4a", 0, 0.0947, 0], ["Sc", "8b", 0.185, 0.4024, 0.0979], ["Ga", "4a", 0, 0.2957, 0.6268], ["S", "4a", 0, 0.2833, 0.2634], ["S", "4a", 0, 0.4599, 0.7831], ["S", "8b", 0.1636, 0.0345, 0.2971], ["S", "8b", 0.1691, 0.2259, 0.819]], "relaxed_in": "r²SCAN", "starting_structure": "a calculated one from the Alexandria database"}, "values": {"filled_shells": {"Sc 3d": {"electrons_per_atom": 1.6, "centre_eV": null, "lower_mark_eV": null, "upper_mark_eV": -0.8}, "Ga 4s": {"electrons_per_atom": 1.0, "centre_eV": -7.96, "lower_mark_eV": -13.5, "upper_mark_eV": -4.4}, "Ga 4p": {"electrons_per_atom": 1.7, "centre_eV": null, "lower_mark_eV": null, "upper_mark_eV": -1.8}, "S 3p": {"electrons_per_atom": 4.7, "centre_eV": -2.41, "lower_mark_eV": -4.5, "upper_mark_eV": -0.7}}, "shares_within_0.3_eV_of_the_valence_band_top_percent": {"S 3p": 87, "Sc 3d": 10, "the rest": 2}, "shares_within_0.3_eV_of_the_conduction_band_bottom_percent": {"Sc 3d": 80, "S 3p": 7, "Ga 4s": 4, "Ga 4p": 2, "the rest": 8}, "shares_of_the_highest_filled_state_percent": {"S 3p": 87, "Sc 3d": 11, "the rest": 2}, "shares_of_the_lowest_empty_state_percent": {"Sc 3d": 83, "S 3p": 4, "Ga 4s": 3, "Ga 4p": 2, "the rest": 8}}, "ground_state": {"method": "r²SCAN", "program": "our DFT code", "energy_above_hull_meV_per_atom": 75, "magnetic_order": "none"}, "notes_on_the_results": {"notes": ["Part of Sc 3d lies far down, among the s bands, which pull its lower mark down to −9.1 eV, and can pull its centre too, which comes out at −2.65 eV, so neither is given as a value.", "Part of Ga 4p lies far down, among the s bands, which pull its lower mark down to −12.6 eV, and can pull its centre too, which comes out at −6.61 eV, so neither is given as a value."]}, "run_times": {"this_property": ["Our DFT code, r²SCAN single point with density of states (20 atoms, 4×4×4 k-mesh, 441-point k-mesh for the density of states): 48 s on 16 vCPUs (AMD EPYC)."]}}